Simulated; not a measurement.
{"formula": "Hg2CdSeS2", "space_group": "Cmc2_1", "property": "lattice thermal conductivity", "of": {"temperature_K": 300}, "method": {"name": "the phonons' Boltzmann equation with three-phonon, four-phonon and isotope scattering, and wave-like tunnelling between branches, on forces from r²SCAN+rVV10", "program": "The DFT code, phono3py 4.13 and FourPhonon 1.3, with our own scripts for the force constants", "known_error": "In our tests near 300 K, some in PBEsol, crystals that were too anharmonic for this method or had imaginary modes came out at 0.3 to 4 times the measured value."}, "notes": ["Hg and Cd are ordered here on sites with like surroundings, over which a real sample may mix them at random. The conductivity is the ordered model's. Scattering by disorder is left out, so the disordered alloy's may be several times lower, above all where it mixes unlike masses.", "Wavevectors q are in the reciprocal axes of the conventional cell.", "The values leave out spin–orbit coupling."], "caution": "Some of these results are doubtful; see the notes after them.", "structure": {"cell": {"a": 12.642, "b": 7.3, "c": 6.891}, "sites": [["Hg", "8b", 0.1714, 0.1621, 0], ["Cd", "4a", 0, 0.3235, 0.4831], ["Se", "4a", 0, 0.3321, 0.8667], ["S", "8b", 0.1674, 0.1657, 0.371]], "relaxed_in": "r²SCAN+rVV10", "starting_structure": "a calculated one from the Alexandria database"}, "values": {"conductivity_W_per_m_K": null}, "ground_state": {"method": "r²SCAN+rVV10", "program": "dft", "energy_above_hull_meV_per_atom": 43, "magnetic_order": "none"}, "notes_on_the_results": {"notes": ["The conductivity isn't settled, since at 300 K the calculated widths of its phonons are on average 8.2% of their frequencies, and we trust this perturbation theory only up to 8%. Without four-phonon scattering, whose calculated rates are unsure once they are so high, the mean width would be 3.6%. The fitted force constants give no imaginary phonon.", "The solution itself came to 0.44 W/(m K), as a mean over directions. That and the figures below may be far off, and count as no values. In our tests, crystals that were too anharmonic mostly came out at 0.4 to 0.9 times their measured conductivities, but CuI at 4 times. The force constants were fitted to the forces in 118 randomly displaced supercells, without the long-range forces of Born charges, for which the crystal's gap in r²SCAN+rVV10 is too narrow.", "By direction, the solution came to 0.40 W/(m K) along a, 0.44 along b and 0.48 along c.", "The heat capacity is 1.48 MJ/(m³ K). In displacements as large as classical thermal motion's, the cubic forces are 27% of the harmonic ones. The strongest bonds set that figure, which says little of a loosely held atom. Over all the modes, most of which carry little heat, the phonons' widths are on average 8.2% of their frequencies, and would be 3.6% without four-phonon scattering. Four-phonon collisions make 43% of the scattering of those that carry the heat.", "Half of the heat is carried by phonons below 28 cm⁻¹, and nine tenths below 97, in a spectrum that reaches 285 and whose widest gap runs from 110 to 154. Half is carried by free paths of over 4.2 nm, in modes that hold 1.2% of the heat capacity. Half is carried by phonons that are faster than 1.2 km/s, and half by those that live longer than 3.0 ps. These medians follow whichever modes still carry the heat, so more scattering can raise them.", "By frequency, in steps of 20 cm⁻¹ from zero, the shares of the heat are 43, 13, 9, 17, 10, 3, 0, 0 and 1%, with 4% above 180. By branch, counted from the lowest at each wavevector, the first 6 carry 22, 20, 3, 1, 3 and 1%, and the other 30 together 50%.", "These are the 8 modes with the largest shares of the heat on this mesh of 810 wavevectors, each with its number of equivalent wavevectors, its frequency, speed and lifetime, and their joint share: branch 2 at q = (1/5, 1/9, 0), ×4, 9 cm⁻¹, 1.2 km/s, 63 ps, 2.9%; branch 1 at q = (1/5, 0, 1/9), ×4, 9 cm⁻¹, 1.2 km/s, 52 ps, 2.6%; branch 1 at q = (1/5, 1/9, 1/9), ×8, 11 cm⁻¹, 1.1 km/s, 32 ps, 2.5%; branch 2 at q = (1/5, 0, 0), ×2, 7 cm⁻¹, 1.4 km/s, 71 ps, 2.5%; branch 2 at q = (0, 1/9, 1/9), ×4, 11 cm⁻¹, 1.5 km/s, 31 ps, 2.1%; branch 1 at q = (0, 1/9, 1/9), ×4, 9 cm⁻¹, 1.2 km/s, 44 ps, 2.0%; branch 2 at q = (0, 1/9, 0), ×2, 7 cm⁻¹, 1.2 km/s, 72 ps, 2.0%; branch 1 at q = (1/5, 0, 0), ×2, 7 cm⁻¹, 1.2 km/s, 67 ps, 1.8%. The modes nearest Γ also stand for the longer waves that the mesh misses, so their shares, and those of the lowest frequencies, depend on the mesh. The four-phonon rates are sampled at random, so the lifetime and share of a mode that is scattered mostly that way can be far off.", "It would be 136% higher without four-phonon scattering, the same with one isotope of each element, and the same by relaxation times, which treat every collision as resisting the flow. The rise without four-phonon scattering is more than those collisions' share suggests, partly since it rests on modes with little other scattering, which are sampled coarsely. Tunnelling between modes gives 28% of it, or 0.12 W/(m K), which is left out of the shares of the heat above. Our own correction for the longest sound waves, which phono3py's mesh samples poorly, gives 8% of the conductivity. In grains of 100 nm, whose walls scatter every phonon, it is 0.39 W/(m K), or 89% as much. Of the heat in those grains, tunnelling aside, half is carried below 41 cm⁻¹ and nine tenths below 100, and the lowest three branches carry 36%. With the bulk crystal's tunnelling, the conductivity within such a grain is 0.35 W/(m K) along a, 0.38 along b and 0.44 along c. Tunnelling isn't calculated again for the mean values without four-phonon scattering, with one isotope of each element and in grains, but is held at 0.12 W/(m K).", "By the fitted force constants, the lowest optical mode at Γ is 20 cm⁻¹, moving the atoms mostly along b, with 83% of its kinetic energy on Hg; and the lowest mode of the waves that double the cell, at q = (0, 0, 1/2), is 15 cm⁻¹, with 90% of its kinetic energy on Hg. Under 40 cm⁻¹ the fit can be off by tens of cm⁻¹, and can hide a weak instability.", "At 300 K its phonons are strongly damped. Heat then also shifts their frequencies, which is left out, and can change the value by a third or more.", "A separate calculation of its harmonic spectrum, by frozen waves, found no imaginary mode at its own wavevectors.", "The remaining notes are on the crystal's structure and ground state.", "In r²SCAN+rVV10, a gap as narrow as this crystal's is often half the real one, or less."]}, "run_times": {"this_property": ["Drawing of randomly displaced supercells: 1 s on 4 vCPUs (AMD EPYC).", "r²SCAN+rVV10 single point, 122 runs: from 20 s (36 atoms, 16 k-points) to 1.8 min (60 atoms, 18 k-points) on 16 vCPUs (AMD EPYC), summing to 93 min.", "phono3py and FourPhonon, phonon Boltzmann transport with three-phonon scattering and randomly sampled four-phonon processes, after a fit of force constants to given forces (12 atoms, 810 three-phonon q-points): 4.5 min on 16 vCPUs (AMD EPYC).", "Together these used 26 vCPU-hours."]}}